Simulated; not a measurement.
{"formula": "Tm6UO12", "space_group": "R-3", "property": "point defect", "of": {"defect": "Tm vacancy"}, "method": {"name": "r²SCAN supercell at one k-point, searched from several starting structures in PBEsol, corrected for its size, and set against HSE06's band edges", "program": "VASP 6.6.1, with our DFT code for the band edges and the permittivity, and pydefect 0.10.1 for the correction", "known_error": "This sort of defect wasn't checked systematically, but donors' levels deeper than 0.1 eV were 0.4 eV from measured ones on average, and anion vacancies' 0.6 eV, and localised holes were up to 0.8 eV too deep; formation energies were 0.5 eV off for Schottky and Frenkel pairs, nearly all in halides, and a like calculation of neutral oxygen vacancies was 0.8 eV off."}, "notes": ["Charges from +3 to −3 were calculated, in a supercell of 76 atoms whose images lie 9.8 Å apart. There, at one mean-value k-point, away from Γ, VASP relaxed 51 defect structures with PBEsol, and then, with r²SCAN, the best at each charge that the defect held. A relaxation stops, often at its first step in the second functional, once it is predicted to gain under 4 meV more in the first or 8 meV in the second, and that gain is counted. One that runs out of steps may have up to 50 meV left. The size correction (after Kumagai and Oba) uses a static permittivity of 13.9 to 15.1 by axis.", "The remaining notes are on the crystal's structure and ground state.", "Tm is calculated as trivalent, with its 4f electrons held in the core, so their moment and levels are left out. Its PAW file is pslibrary's, regenerated with an added f projector that was set by agreement with VASP.", "Tm's empty 4f level may really lie below the conduction band, and narrow the gap.", "Where empty 5f levels set the gap, that in r²SCAN can be far narrower than a hybrid functional's, and we haven't tested it against measurement.", "With spin–orbit coupling a gap in r²SCAN is usually too narrow, so it needn't be nearer the real one than the gap without.", "The ground state's values with spin–orbit coupling are our DFT code's without it, plus the changes that VASP finds in r²SCAN, since our DFT code can't add it with our PAW files that hold 4f electrons in the core."], "caution": "Some of these results are doubtful; see the notes after them.", "values": {"host_band_gap_eV": 3.72, "stable_charges": null, "transition_levels": [{"charges": "-1/-2", "above_valence_band_eV": null, "below_conduction_band_eV": null}, {"charges": "-2/-3", "above_valence_band_eV": 2.0, "below_conduction_band_eV": 1.72, "kind": "hole localised at the defect"}], "formation_energy_with_fermi_level_at_valence_band_top_eV": {"+3": 2.92, "+1": 4.23, "0": 5.69, "-1": null, "-2": 8.75, "-3": 10.75}, "formation_energy_with_fermi_level_in_mid_gap_eV": 5.04, "growth_for_these_energies": {"favours_the_defect": "most", "chemical_potentials_from_elements_at_0_K_eV": {"Tm": -8.46}, "in_equilibrium_with": ["O₂ gas at 1000 K and 1 bar", "solid Tm₂UO₆ (structure by analogy)"]}, "opposite_growth": {"chemical_potentials_from_elements_at_0_K_eV": {"Tm": -5.27}, "in_equilibrium_with": ["solid Tm₂O₃ from the Materials Project", "solid TmUO₄ (structure by analogy)"], "adds_to_formation_energy_eV": 3.19}, "unpaired_electrons_outside_4f_shells": {"-2": 1, "-3": 0}, "capture_of_a_carrier": {"charge_before": -2, "captures": "electron", "zero_phonon_line_eV": 1.72, "relaxation_energy_eV": 1.03, "mean_phonon_energy_meV": 43, "huang_rhys_factor": 23.9, "classical_barrier_to_nonradiative_capture_eV": 0.12, "emission_peak_if_radiative_eV": 0.69, "emission_width_at_300_K_eV": 0.6}}, "structure": {"cell": {"a": 9.787, "c": 9.18}, "sites": [["Tm", "18f", 0.0356, 0.2499, 0.6403], ["U", "3a", 0, 0, 0], ["O", "18f", 0.029, 0.2187, 0.3964], ["O", "18f", 0.0331, 0.1976, 0.8851]], "relaxed_in": "r²SCAN", "starting_structure": "a calculated one from the Open Quantum Materials Database"}, "ground_state": {"method": "r²SCAN", "program": "our DFT code", "energy_above_hull_meV_per_atom": 0, "magnetic_order_without_4f_moments": "none"}, "notes_on_the_results": {"notes": ["Aligned by the mean electrostatic potential, HSE06's valence-band top lies 0.73 eV below r²SCAN's, and its conduction-band bottom 0.88 eV above r²SCAN's, whose gap is 2.11 eV with the supercell's settings. These values leave out spin–orbit coupling, which narrows the ground state's gap by 0.18 eV. The 4f electrons of Tm are held in the core, so any band edge, level or trapping that they would bring is left out. Unless it is said below, a deep level stays put while those edges move, so its depth changes by that edge's shift.", "The level (−1/−2) isn't given: a further hole may well be held like the one before it, but this method can't show how deeply. At the level (−2/−3) the hole is localised on a single O (one with 3 Tm neighbours). Its energy is taken from the orbital that it empties, in the distorted cell with that orbital filled, since r²SCAN would spread it out, and moves with the valence-band top from r²SCAN to HSE06.", "At a charge of −3, its 6 nearest O (at first 2.17 to 2.30 Å away) move by 0.1 to 0.4 Å outwards. At a charge of 0, with one unpaired electron and 89% of the atoms' spin on two O, one O atom nearby moves 1.2 Å, and then has 1 O at 1.36 Å. At a charge of +1, one O atom nearby moves 2.1 Å, into the empty site, and then has 2 O at 1.46 to 1.51 Å. At a charge of +3, one O atom nearby moves 2.1 Å, into the empty site, and then has 2 O at 1.46 to 1.50 Å, and 5 atoms have between them formed 3 O–O bonds of 1.46 to 1.50 Å. At a charge of −2 the defect has the localised hole. 64% of its orbital is on one O, with 11% on another O nearby. The first O's 3 bonds to Tm, of 2.11 to 2.14 Å, lengthen by between 0.10 and 0.15 Å.", "At a charge of −2 the defect can capture an electron from the conduction-band bottom, which frees 1.72 eV. The atoms then move, by 3.5 amu^½ Å in mass-weighted distance, and give 1.03 eV to phonons, so the emission peaks at 0.69 eV. Of that relaxation, 0.29 eV is the correction for the cell's size, mostly for the ions' polarisation beyond it. The motion and its forces are only those within the cell. By the forces that set off that motion, the phonons' mean energy is 43 meV, and so the Huang–Rhys factor is 24. That makes the band 0.50 eV wide at half its height in the cold, and 0.60 eV at 300 K. The two states' parabolas cross 0.12 eV up, which is the classical barrier to capture without light. Any error in HSE06's gap passes into these energies. Stiff modes rule the phonons' mean energy, so the Huang–Rhys factor is a lower bound. The electron is taken from its band's edge, though by this method it first traps itself in this crystal, by 0.74 eV, which would lower the zero-phonon line by as much. In our tests in GaN, this method's emission peaks were 0.15 to 0.9 eV too low.", "At a charge of −1 at least one starting structure didn't settle, or rearranged the whole cell, and is left out. At a charge of −1 or above, the vacancy's holes can bond the anions around it in many ways. So further starting structures brought those anions together, or moved one towards the empty site. The most promising new structures, if any, were also relaxed in r²SCAN, and count where it finds them clearly lower. A still lower one isn't ruled out. Much of the conduction-band bottom lies on U, whose 5f levels r²SCAN misplaces, so the defect's levels are less sure than usual. Not every starting structure settled in the search for a distortion that traps a hole at a charge of −3, so a lower state at a charge of −2 may have been missed.", "These further numbers aren't settled. States at a charge of +2 and −1 aren't counted, since this method can't put a further, loosely held hole on the same footing as the trapped first one. If they are counted, then by r²SCAN's own states, at +3, +2, +1, 0, −1, −2 and −3, without the trapped one, (+3/+2) lies 0.39 eV above the valence-band top, (+2/+1) lies 0.92 eV above the valence-band top, the metastable (−1/−2) lies 1.64 eV above the valence-band top and (0/−2) lies 1.65 eV above the valence-band top. At a charge of −2 the search for a trapped hole found one that is bound by 2.01 eV, but its level reached the gap's other edge, where this method can't follow it. The distortion that traps the hole costs 1.01 eV, so that its light would peak at 0.70 eV.", "By this method a hole also traps itself in the perfect crystal, by 0.65 eV, so no more than the rest of its depth binds it to the defect. Whether a charge more positive than −1 is stable isn't known, since that turns on an energy that this method can't give.", "These numbers aren't settled, and are only for information. The charges that came out stable are +3, +1, 0, −2 and −3. With the Fermi level at the valence-band top, the formation energy came out at 8.50 eV or less at a charge of −1. A bound isn't a run's energy, but that of the next charge with a weakly bound carrier added. Counted from the valence-band top, the runs put the level (+3/+1) at 0.65 eV, the level (+1/0) at 1.46 eV and the level (0/−2) at 1.53 eV.", "O₂ is taken as no richer than at 1000 K and 1 bar, and all else is at 0 K. With the Fermi level less than 0.14 eV below the conduction-band bottom its energy is below zero, so it would form until it had pushed the Fermi level back.", "The size correction reaches 1.6 eV, so the energy at a charge of −3 is less sure. Only the nearest neighbours are listed, so longer bonds may be left out. HSE06 often makes so wide a gap too narrow, by a few tenths of an eV or, in the widest, by over 2 eV, so levels may lie further from one edge or both than is given, and one just inside the true gap may be missed. The edges' error also passes into the formation energies of charged states, and of those with a shallow or localised carrier.", "The remaining notes are on the crystal's structure and ground state.", "The ground state's band edges weren't searched for again with spin–orbit coupling, so its gap with that may be too wide."]}, "run_times": {"this_property": ["Our DFT code, r²SCAN single point (19 atoms, 54 k-points): 11 s on 4 vCPUs (AMD EPYC).", "Our DFT code, HSE06 single point with band energies (19 atoms, 54 k-points, bands at 1 k-point): 93 s on 16 vCPUs (AMD EPYC).", "Our DFT code, r²SCAN single point with band energies (19 atoms, 100 k-points, bands at 4 k-points): 16 s on 4 vCPUs (AMD EPYC).", "Our DFT code, r²SCAN DFPT Γ-point phonons, permittivity and Born charges with their ground state (19 atoms, 81 k-points, 200-point k-mesh for the field's response in a reduced basis): 10 min on 16 vCPUs (AMD EPYC).", "pydefect, finite-size charge corrections, 68 runs: 2 to 6 s each on 4 vCPUs, summing to 3.3 min.", "Its runs, timed or not, include those on the perfect crystal, and any on an element, but not those behind its hull of competing phases."]}}